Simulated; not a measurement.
{"formula": "Sc2ZrNiAu2Al3", "space_group": "Amm2", "property": "orbital make-up of the electronic states", "method": {"name": "r²SCAN, with Löwdin's projections of the states", "program": "our DFT code", "known_error": "In our tests on 61 crystals, our DFT code and VASP agreed within 0.05 eV on a centre and 1 point on a share nine times in ten, but another choice of orbitals often changes a share by 10 to 60% of itself, and typically moves a centre by 0.1 eV, or by 0.3 for an early metal's d and 0.7 for a metal's p."}, "notes": ["Our DFT code projects the states on free atoms' orbitals, made orthogonal by Löwdin's method, and our own script averages over energy, so counts and shares are approximate.", "A shell's centre is the mean energy of the middle 80% of its filled states, over all its element's atoms, and its marks are the means around their 10% and 90% points. Its count includes its share of the bonds, so a formally empty shell has one too.", "Energies are from the Fermi level, and states are counted down to −12 eV, or −17 for Sc 3d, Zr 4d and Al 3p. A shell may have gaps between its marks, so its centre is a mean and needn't be a level. Weight in a distant band can pull a mark far out, and the centre too.", "Densities of states are of both spins, and are converged to about 5%, except beside narrow peaks and in dips. Those at the Fermi level are averaged over about 0.1 eV, so beside a steep edge they take in its tail.", "The rest of the states lies in shells that aren't named, such as most elements' outer s, or in no orbital, as between the atoms. Most metals' empty p shells aren't projected on, so their neighbours' counts and shares take in part of that weight.", "The d shell of Sc is wide enough to take in part of the neighbours' states, so its weight in the filled states and at the Fermi level can be too high.", "These states are calculated without spin–orbit coupling, which would split Au 5d."], "caution": "The crystal's structure or ground state is in some doubt; see the notes after the results.", "values": {"filled_shells": {"Sc 3d": {"electrons_per_atom": 1.8, "centre_eV": -2.1, "lower_mark_eV": -5.9, "upper_mark_eV": -0.2}, "Zr 4d": {"electrons_per_atom": 3.1, "centre_eV": -2.21, "lower_mark_eV": -6.0, "upper_mark_eV": -0.3}, "Ni 3d": {"electrons_per_atom": 8.9, "centre_eV": -2.25, "lower_mark_eV": -3.1, "upper_mark_eV": -1.2}, "Au 5d": {"electrons_per_atom": 9.5, "centre_eV": -5.61, "lower_mark_eV": -6.3, "upper_mark_eV": -4.5}, "Al 3p": {"electrons_per_atom": 2.6, "centre_eV": -3.03, "lower_mark_eV": -6.7, "upper_mark_eV": -0.5}}, "states_at_the_fermi_level_per_eV_per_atom": 0.56, "mean_states_per_eV_per_atom_in_ranges_from_the_fermi_level": {"−1.5 to 0 eV": 0.65, "−0.3 to 0 eV": 0.63, "0 to 0.3 eV": 0.53, "0 to 1.5 eV": 0.58}, "shares_at_the_fermi_level_percent": {"Sc 3d": 33, "Al 3p": 23, "Zr 4d": 21, "Ni 3d": 6, "Au 5d": 4, "the rest": 13}, "states_at_the_fermi_level_per_eV_per_atom_of_its_element": {"Sc 3d": 0.85, "Zr 4d": 1.06, "Ni 3d": 0.28, "Au 5d": 0.099, "Al 3p": 0.39}}, "structure": {"cell": {"a": 3.89, "b": 11.954, "c": 6.804}, "sites": [["Sc", "4d", 0, 0.1987, 0], ["Zr", "2a", 0, 0, 0.4019], ["Ni", "2a", 0, 0, 0.7998], ["Au", "4e", 0.5, 0.1687, 0.3017], ["Al", "2b", 0.5, 0, 0.0368], ["Al", "4e", 0.5, 0.116, 0.685]], "relaxed_in": "r²SCAN", "starting_structure": "a calculated one from the Open Quantum Materials Database"}, "ground_state": {"method": "r²SCAN", "program": "our DFT code", "energy_above_hull_meV_per_atom": 8, "magnetic_order": "none"}, "notes_on_the_results": {"notes": ["Within 1.5 eV of the Fermi level the density of states, per eV and atom and averaged over about 0.1 eV, is highest (1.00) at +1.30 eV. Within 1.5 eV of the Fermi level it is lowest (0.28) at +0.65 eV.", "The remaining notes are on the crystal's structure and ground state.", "Started from a learned potential's guess instead, DFT relaxes the crystal into another form, with space group Amm2 and 17.51 Å³ per atom, which is 4 meV per atom lower."]}, "run_times": {"this_property": ["Our DFT code, r²SCAN single point with density of states (9 atoms, 324 k-points, 2,057-point k-mesh for the density of states): 32 s on 16 vCPUs (AMD EPYC)."]}}